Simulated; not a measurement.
{"formula": "TiPS", "space_group": "Immm", "property": "relaxed structure and formation energy", "method": {"name": "r²SCAN", "program": "dft", "known_error": "On compounds other than oxides and halides in our tests, it missed measured formation enthalpies by 0.06 eV per atom and volumes by 1.6% on average. Its competing phases and elements may have used any of our builds. Put on one zero, their energies agreed within 0.13 meV per atom in nine of ten, but about one magnetic run in fifty ended in another state."}, "notes": ["A learned potential took the relaxation's first steps, and DFT finished it. No distortion of lower symmetry was looked for, except any that an order of spins or orbitals brings, so the crystal may be unstable against one.", "The hull is built from a list of measured and predicted phases of these elements, in the same method. Most of those were relaxed by a learned potential and then loosely by DFT, which in a few left the potential's cell as it was.", "In our tests the cohesive energies of 22 transition metals missed by 0.4 eV per atom on average, and a compound carries its elements' errors in proportion.", "Our list of phases has no other structure of this formula, so none was compared."], "caution": "Some of these results are doubtful; see the notes after them.", "structure": {"cell": {"a": 3.348, "b": 4.731, "c": 11.707}, "sites": [["Ti", "4i", 0, 0, 0.3681], ["P", "4g", 0, 0.2356, 0], ["S", "4j", 0.5, 0, 0.2125]], "relaxed_in": "r²SCAN", "before_relaxation": {"source": "a calculated one from the Alexandria database", "space_group": "Immm", "cell": {"a": 3.332, "b": 4.742, "c": 11.726}, "sites": [["Ti", "4i", 0, 0, 0.3684], ["P", "4g", 0, 0.237, 0], ["S", "4j", 0.5, 0, 0.2109]]}}, "values": {"formation_energy_eV_per_atom": -1.185, "energy_above_hull_meV_per_atom": 21, "cohesive_energy_eV_per_atom": 4.86, "band_gap_eV": 0.0, "states_at_fermi_level_per_eV_per_atom": 0.13, "unenhanced_sommerfeld_coefficient_mJ_per_K2_per_mol_of_atoms": 0.3, "density_g_per_cm3": 3.97, "volume_Å3_per_atom": 15.45, "magnetic_order": "none", "dimensions_of_bonding": 3, "is_polar": false, "nearest_neighbours_Å": {"P–P": 2.23, "Ti–S": 2.47}, "neighbours": {"Ti": "4 S (2 at 2.47 and 2 at 2.55 Å), 4 P at 2.60 Å and 1 Ti at 3.09 Å", "P": "2 P at 2.23 and 2.50 Å and 4 Ti at 2.60 Å", "S": "4 Ti (2 at 2.47 and 2 at 2.55 Å)"}, "lowest_mixture_of_other_formulas": [{"formula": "Ti2S3", "space_group": "Cc", "share_of_atoms": 0.556, "formation_energy_eV_per_atom": -1.641, "structure_is_by_analogy": true}, {"formula": "TiP2", "space_group": "Pnma", "share_of_atoms": 0.333, "formation_energy_eV_per_atom": -0.884, "structure_is_from": "the Materials Project"}, {"formula": "P", "share_of_atoms": 0.111}], "energy_above_that_mixture_meV_per_atom": 21}, "notes_on_the_results": {"notes": ["The states at the Fermi level are averaged over about 0.1 eV. Its bands overlap so little that this average may be what gives it most of them, so they and the Sommerfeld coefficient are only rough.", "Through its 4 P and 4 S, Ti shares faces with 3 Ti, edges with 6 Ti, and corners with 2 Ti.", "The formation energy is relative to ω-Ti (lower in r²SCAN than its usual form), black P (measured enthalpies usually start from red P or else from white P, which lies higher) and orthorhombic S₈.", "The relaxed crystal is itself among the listed phases, one from Alexandria.", "No lower state came from starting with parallel spins.", "It has no gap, as the valence and conduction bands overlap, by at least 0.19 eV.", "Its bands, in r²SCAN, touch or overlap only slightly, and that functional can close a real gap."]}, "run_times": {"relaxation_and_ground_state": ["The learned potential PET-MAD, first guess at the structure, which DFT may not use (6 atoms): 13 s on 4 vCPUs (AMD EPYC).", "r²SCAN single point, 5 runs (6 atoms): from 5 s (432 k-points, light settings) to 11 s (1,125 k-points) on 4 vCPUs (AMD EPYC), summing to 44 s.", "r²SCAN relaxation (6 atoms, 384 k-points, 7 steps): 17 s on 4 vCPUs (AMD EPYC).", "r²SCAN single point with band energies, 2 runs (6 atoms, 480 k-points): 6 s (bands at 408 k-points) and 11 s (bands at 1,338 k-points) on 16 vCPUs (AMD EPYC).", "r²SCAN single point with band energies, 2 runs (6 atoms, 480 k-points): 7 s (bands at 36 k-points) and 8 s (bands at 56 k-points) on 4 vCPUs (AMD EPYC).", "Together these used 10 vCPU-minutes."]}}